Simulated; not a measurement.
{"formula": "SrAu6Bi2", "space_group": "Immm", "property": "Bader charges", "method": {"name": "r²SCAN, with Bader's analysis of the density", "program": "our DFT code", "known_error": "In our tests on over 100 crystals, our DFT code's and VASP's mean charges of an element differed by 0.01 e in the median, and by about 0.3 e at most, in perchlorates, where our DFT code's match a calculation with all the electrons."}, "notes": ["Sites are numbered by element in the order of the structure's list, and are given only where an element's atoms differ by 0.05 e or more.", "A Bader charge is not an oxidation state: in a salt it's usually smaller, and in an alloy it also counts how the atoms share the space.", "Our own script averages the atoms' charges, and gives any maximum of the density on a bond between two like atoms of a non-metal or metalloid to those atoms.", "Electrons between the atoms, as in an electride, count as an atom's unless the density has a maximum there.", "The values leave out spin–orbit coupling."], "values": {"mean_charges_e": {"Sr": 1.5, "Au": -0.46, "Bi": 0.63}, "charges_of_unlike_sites_e": {"Au1": -0.56, "Au2": -0.41}, "mean_basin_volumes_Å3": {"Sr": 18.9, "Au": 25.0, "Bi": 24.1}}, "structure": {"cell": {"a": 4.098, "b": 7.552, "c": 14.02}, "sites": [["Sr", "2a", 0, 0, 0], ["Au", "4h", 0, 0.1882, 0.5], ["Au", "8l", 0, 0.3126, 0.3202], ["Bi", "4j", 0.5, 0, 0.3578]], "relaxed_in": "r²SCAN", "starting_structure": "a calculated one from the Alexandria database"}, "ground_state": {"method": "r²SCAN", "program": "our DFT code", "energy_above_hull_meV_per_atom": 105, "magnetic_order": "none"}, "run_times": {"this_property": ["Our DFT code, r²SCAN single point with Bader charges (9 atoms, 432 k-points): 49 s on 4 vCPUs (Intel Xeon)."]}}